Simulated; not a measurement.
{"formula": "Ba2Rh5As4", "space_group": "Fmmm", "property": "Bader charges", "method": {"name": "r²SCAN, with Bader's analysis of the density", "program": "our DFT code", "known_error": "In our tests on over 100 crystals, our DFT code's and VASP's mean charges of an element differed by 0.01 e in the median, and by about 0.3 e at most, in perchlorates, where our DFT code's match a calculation with all the electrons."}, "notes": ["Sites are numbered by element in the order of the structure's list, and are given only where an element's atoms differ by 0.05 e or more.", "A Bader charge is not an oxidation state: in a salt it's usually smaller, and in an alloy it also counts how the atoms share the space.", "Our own script averages the atoms' charges, and gives any maximum of the density on a bond between two like atoms of a non-metal or metalloid to those atoms.", "Electrons between the atoms, as in an electride, count as an atom's unless the density has a maximum there."], "values": {"mean_charges_e": {"Ba": 1.31, "Rh": -0.34, "As": -0.23}, "charges_of_unlike_sites_e": {"Rh1": -0.32, "Rh2": -0.31, "Rh3": -0.37}, "mean_basin_volumes_Å3": {"Ba": 25.1, "Rh": 19.2, "As": 18.9}}, "structure": {"cell": {"a": 5.747, "b": 10.743, "c": 14.341}, "sites": [["Ba", "8i", 0, 0, 0.3632], ["Rh", "4a", 0, 0, 0], ["Rh", "8e", 0.25, 0.25, 0], ["Rh", "8f", 0.25, 0.25, 0.25], ["As", "16m", 0, 0.1639, 0.1252]], "relaxed_in": "r²SCAN", "starting_structure": "a calculated one from the Alexandria database"}, "ground_state": {"method": "r²SCAN", "program": "our DFT code", "energy_above_hull_meV_per_atom": 99, "magnetic_order": "none"}, "run_times": {"this_property": ["Our DFT code, r²SCAN single point with Bader charges (11 atoms, 480 k-points): 27 s on 16 vCPUs (AMD EPYC)."]}}